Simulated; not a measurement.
{"material": "Pb(001) on LaOCl(001) (matlockite structure)", "family": "metal films on oxides and halides", "design": {"metal": "Pb(001)", "substrate": "LaOCl(001)"}, "interface": "Pb(001) on LaOCl(001) (matlockite structure)", "metal_structure": "fcc", "model": "A clean film on a clean face, at 0 K. It is strained to a common cell with at least six of its atoms to a layer, and never to a smaller one or a multiple of that, even where the two lattices match, so it usually meets the face at many different sites. The work of adhesion is the work to part them, or twice the metal's surface energy if that is less. The contact angle follows from it by the Young–Dupré equation.", "method": "r²SCAN+rVV10 with PAW, in the DFT code. The learned potential PET-MAD searched for the face's reconstruction and the film's placing, and DFT relaxed the lowest that it found, with the ceramic's lower half held and the film's outer layers rigid. There is no dipole correction. Each material's crystal, the ceramic's surface energy and the metal's were calculated once beforehand, and aren't among this design's timed runs. The crystals are from the DFT code, and a surface energy whose method isn't given above is from the DFT code.", "check_against_measurements": {"summary": "The work of adhesion was compared with published wetting, mostly read at second hand (Harding 1970, Ogino 1973, Li 1992, Gladkikh 2015, and others). Nearly all is of liquid drops, whose works were divided by 0.78, the median ratio of the liquids' measured tensions to the calculated surface energies. On 46 pairs, changes were 0.73 J/m² off, against 0.84 for predicting none, but changes of substrate alone were no better than predicting none, and Fe, Co and Ni on silica came out about 1 J/m² too low. So the least change is supported only for a change of metal. A single contact angle, fitted to all pairs, does better, at 0.60. Pairs that reacted in the laboratory were left out, though some are allowed here, such as Ti on MgO. The angle was not scored, and the height and the barrier are unchecked. Three pairs that were found later, on Y₂O₃ and BaTiO₃, were missed by 0.4 to 0.6 J/m², and leave those figures nearly as they are. Only 16 of the listed crystals were compared, so the rest are unchecked, as are films of Sb, Bi and compounds.", "properties": {"work of adhesion": {"bar": "missed, with an error in a change of 0.73 J/m² where at most 0.45 was allowed, and 73% of signs right where 80% were needed", "least_change_taken_as_resolved": "0.8 J/m²"}}, "failed": {"a work of adhesion's change between two substrates": "an error in a change of 0.68 J/m², against a bar of 0.45 and 0.60 for predicting no change"}}, "work_of_adhesion_J_per_m2": 0.25, "work_to_part_J_per_m2": 0.25, "work_to_part_before_sides_relax_J_per_m2": 0.25, "work_to_part_by_PET_MAD_J_per_m2": 0.1, "given_back_as_sides_relax_J_per_m2": {"film": 0.0, "ceramic": 0.0}, "contact_angle_degrees": 118, "metal_surface_energy_J_per_m2": 0.47, "ceramic_surface_energy_mean_of_both_faces_J_per_m2": 0.38, "first_layer_above_highest_ceramic_atom_angstrom": 3.34, "first_layer_to_nearest_ceramic_atom": {"Pb–Cl": {"least_angstrom": 3.44, "mean_angstrom": 3.77, "film_atoms": 11, "film_atoms_near_the_least": 5, "near_means_within_angstrom": 0.35}, "Pb–La": {"least_angstrom": 4.76, "mean_angstrom": 5.0, "film_atoms": 11, "film_atoms_near_the_least": 9, "near_means_within_angstrom": 0.35}, "Pb–O": {"least_angstrom": 5.94, "mean_angstrom": 6.06, "film_atoms": 11, "film_atoms_near_the_least": 11, "near_means_within_angstrom": 0.35}}, "in_the_top_angstrom_of_a_cell_of_the_bare_face": "1 Cl", "area_angstrom2": 134.6, "film_principal_strains": [0.0532, -0.0533], "angle_as_laid_between_film_shortest_in_plane_bond_and_face_shortest_repeat_degrees": 24.0, "k_mesh": [3, 2, 1], "electron_barrier_with_HSE06_edges_eV": 1.48, "ceramic_HSE06_gap_on_its_mesh_eV": 5.65, "barrier_range_over_the_middle_atoms_eV": 0.01, "barrier_definition": "The bulk's HSE06 conduction edge, lined up on the electrostatic potential at the slab's middle atoms, less the slab's r²SCAN+rVV10 Fermi level. The range is the span of those atoms' line-ups. That span is between single sites of a thin, relaxed slab, and isn't the mean's error. In 173 test designs the innermost atoms alone moved the mean by at most about 0.25 eV.", "crystals": ["LaOCl is indexed in P4/nmm, with a = 4.102 Å, c = 6.897 Å, as DFT relaxed it. It started from the Crystallography Open Database's entry 2101549, which PET-MAD relaxed first."], "structure_relaxed_by_PET_MAD": {"cell_angstrom": [[-8.203, 0.0, 0.0], [-4.102, -16.406, 0.0], [0.0, 0.0, 34.221]], "elements": ["Cl", "Cl", "Cl", "Cl", "Cl", "Cl", "Cl", "Cl", "La", "La", "La", "La", "La", "La", "La", "La", "O", "O", "O", "O", "O", "O", "O", "O", "O", "O", "O", "O", "O", "O", "O", "O", "La", "La", "La", "La", "La", "La", "La", "La", "Cl", "Cl", "Cl", "Cl", "Cl", "Cl", "Cl", "Cl", "Cl", "Cl", "Cl", "Cl", "Cl", "Cl", "Cl", "Cl", "La", "La", "La", "La", "La", "La", "La", "La", "O", "O", "O", "O", "O", "O", "O", "O", "O", "O", "O", "O", "O", "O", "O", "O", "La", "La", "La", "La", "La", "La", "La", "La", "Cl", "Cl", "Cl", "Cl", "Cl", "Cl", "Cl", "Cl", "Pb", "Pb", "Pb", "Pb", "Pb", "Pb", "Pb", "Pb", "Pb", "Pb", "Pb", "Pb", "Pb", "Pb", "Pb", "Pb", "Pb", "Pb", "Pb", "Pb", "Pb", "Pb", "Pb", "Pb", "Pb", "Pb", "Pb", "Pb", "Pb", "Pb", "Pb", "Pb", "Pb", "Pb", "Pb", "Pb", "Pb", "Pb", "Pb", "Pb", "Pb", "Pb", "Pb", "Pb"], "positions_angstrom": [[-6.153, -12.306, 5.5], [-6.153, -8.204, 5.5], [-6.153, -4.103, 5.5], [-10.255, -12.306, 5.5], [-2.052, -8.204, 5.5], [-2.052, -4.103, 5.5], [-2.052, -0.001, 5.5], [-6.153, -0.001, 5.5], [-8.204, -10.255, 6.896], [-8.204, -6.153, 6.896], [-8.204, -2.052, 6.896], [-4.103, -10.255, 6.896], [-4.103, -6.153, 6.896], [-4.103, -2.052, 6.896], [-8.204, -14.356, 6.896], [-4.103, -14.356, 6.896], [-8.205, -12.306, 8.108], [-8.205, -8.204, 8.108], [-8.205, -4.103, 8.108], [-4.103, -12.306, 8.108], [-4.103, -8.204, 8.108], [-4.103, -4.103, 8.108], [-4.103, -0.001, 8.108], [-0.002, -0.001, 8.108], [-6.154, -10.255, 8.108], [-6.154, -6.153, 8.108], [-6.154, -2.052, 8.108], [-10.256, -10.255, 8.108], [-2.052, -6.153, 8.108], [-2.052, -2.052, 8.108], [-6.154, -14.356, 8.108], [-10.256, -14.356, 8.108], [-6.154, -12.306, 9.319], [-6.154, -8.204, 9.319], [-6.154, -4.103, 9.319], [-10.255, -12.306, 9.319], [-2.052, -8.204, 9.319], [-2.052, -4.103, 9.319], [-2.052, -0.001, 9.319], [-6.154, -0.001, 9.319], [-8.203, -10.254, 10.651], [-8.203, -6.152, 10.651], [-8.203, -2.051, 10.651], [-4.102, -10.254, 10.651], [-4.102, -6.152, 10.651], [-4.102, -2.051, 10.651], [-8.203, -14.355, 10.651], [-4.102, -14.355, 10.651], [-6.153, -12.31, 12.512], [-6.152, -8.206, 12.51], [-6.152, -4.103, 12.511], [-10.254, -12.309, 12.512], [-2.05, -8.206, 12.51], [-2.05, -4.103, 12.512], [-2.05, -0.003, 12.515], [-6.152, -0.003, 12.512], [-8.202, -10.26, 13.838], [-8.202, -6.159, 13.831], [-8.2, -2.055, 13.841], [-4.101, -10.26, 13.833], [-4.1, -6.158, 13.831], [-4.1, -2.055, 13.84], [-8.203, -14.363, 13.837], [-4.099, -14.365, 13.837], [-8.199, -12.312, 15.07], [-8.199, -8.207, 15.07], [-8.2, -4.11, 15.069], [-4.098, -12.312, 15.068], [-4.096, -8.208, 15.067], [-4.096, -4.109, 15.067], [-4.097, -0.004, 15.077], [0.005, -0.004, 15.077], [-6.147, -10.261, 15.068], [-6.148, -6.161, 15.063], [-6.147, -2.056, 15.071], [-10.251, -10.26, 15.067], [-2.046, -6.159, 15.068], [-2.046, -2.057, 15.074], [-6.149, -14.363, 15.072], [-10.25, -14.363, 15.072], [-6.151, -12.312, 16.264], [-6.147, -8.207, 16.262], [-6.148, -4.113, 16.262], [-10.255, -12.31, 16.264], [-2.048, -8.204, 16.264], [-2.051, -4.11, 16.264], [-2.045, -0.003, 16.271], [-6.148, -0.003, 16.277], [-8.202, -10.265, 17.703], [-8.192, -6.154, 17.727], [-8.188, -2.069, 17.708], [-4.097, -10.265, 17.712], [-4.108, -6.16, 17.717], [-4.111, -2.064, 17.71], [-8.21, -14.367, 17.73], [-4.095, -14.355, 17.725], [-11.408, -4.27, 21.077], [-8.075, -2.767, 21.105], [-12.919, -1.272, 21.062], [-13.306, -8.719, 21.067], [-9.952, -7.276, 21.082], [-14.769, -5.717, 21.067], [-15.115, -13.186, 21.066], [-11.78, -11.726, 21.061], [-16.632, -10.225, 21.098], [-13.701, -16.2, 21.083], [-18.529, -14.731, 21.074], [-13.824, -3.508, 23.437], [-10.508, -2.034, 23.439], [-7.145, -0.541, 23.44], [-15.699, -7.978, 23.425], [-12.355, -6.502, 23.421], [-9.005, -5.028, 23.426], [-17.569, -12.48, 23.42], [-14.19, -10.963, 23.431], [-10.886, -9.503, 23.431], [-16.084, -15.439, 23.415], [-12.726, -13.966, 23.417], [-11.428, -4.258, 26.244], [-8.072, -2.767, 26.244], [-12.919, -1.276, 26.244], [-13.292, -8.733, 26.244], [-9.936, -7.241, 26.244], [-14.784, -5.75, 26.244], [-15.156, -13.207, 26.244], [-11.801, -11.716, 26.244], [-16.648, -10.224, 26.244], [-13.665, -16.19, 26.244], [-18.512, -14.699, 26.244], [-13.851, -3.513, 28.72], [-10.496, -2.021, 28.72], [-7.14, -0.53, 28.72], [-15.716, -7.987, 28.72], [-12.36, -6.496, 28.72], [-9.004, -5.004, 28.72], [-17.58, -12.462, 28.72], [-14.224, -10.97, 28.72], [-10.868, -9.479, 28.72], [-16.089, -15.444, 28.72], [-12.733, -13.953, 28.72]]}, "structure_relaxed_by_DFT": {"cell_angstrom": [[-8.203, 0.0, 0.0], [-4.102, -16.406, 0.0], [0.0, 0.0, 34.221]], "elements": ["Cl", "Cl", "Cl", "Cl", "Cl", "Cl", "Cl", "Cl", "La", "La", "La", "La", "La", "La", "La", "La", "O", "O", "O", "O", "O", "O", "O", "O", "O", "O", "O", "O", "O", "O", "O", "O", "La", "La", "La", "La", "La", "La", "La", "La", "Cl", "Cl", "Cl", "Cl", "Cl", "Cl", "Cl", "Cl", "Cl", "Cl", "Cl", "Cl", "Cl", "Cl", "Cl", "Cl", "La", "La", "La", "La", "La", "La", "La", "La", "O", "O", "O", "O", "O", "O", "O", "O", "O", "O", "O", "O", "O", "O", "O", "O", "La", "La", "La", "La", "La", "La", "La", "La", "Cl", "Cl", "Cl", "Cl", "Cl", "Cl", "Cl", "Cl", "Pb", "Pb", "Pb", "Pb", "Pb", "Pb", "Pb", "Pb", "Pb", "Pb", "Pb", "Pb", "Pb", "Pb", "Pb", "Pb", "Pb", "Pb", "Pb", "Pb", "Pb", "Pb", "Pb", "Pb", "Pb", "Pb", "Pb", "Pb", "Pb", "Pb", "Pb", "Pb", "Pb", "Pb", "Pb", "Pb", "Pb", "Pb", "Pb", "Pb", "Pb", "Pb", "Pb", "Pb"], "positions_angstrom": [[-6.153, -12.306, 5.5], [-6.153, -8.204, 5.5], [-6.153, -4.103, 5.5], [-10.255, -12.306, 5.5], [-2.052, -8.204, 5.5], [-2.052, -4.103, 5.5], [-2.052, -0.001, 5.5], [-6.153, -0.001, 5.5], [-8.204, -10.255, 6.896], [-8.204, -6.153, 6.896], [-8.204, -2.052, 6.896], [-4.103, -10.255, 6.896], [-4.103, -6.153, 6.896], [-4.103, -2.052, 6.896], [-8.204, -14.356, 6.896], [-4.103, -14.356, 6.896], [-8.205, -12.306, 8.108], [-8.205, -8.204, 8.108], [-8.205, -4.103, 8.108], [-4.103, -12.306, 8.108], [-4.103, -8.204, 8.108], [-4.103, -4.103, 8.108], [-4.103, -0.001, 8.108], [-0.002, -0.001, 8.108], [-6.154, -10.255, 8.108], [-6.154, -6.153, 8.108], [-6.154, -2.052, 8.108], [-10.256, -10.255, 8.108], [-2.052, -6.153, 8.108], [-2.052, -2.052, 8.108], [-6.154, -14.356, 8.108], [-10.256, -14.356, 8.108], [-6.154, -12.306, 9.319], [-6.154, -8.204, 9.319], [-6.154, -4.103, 9.319], [-10.255, -12.306, 9.319], [-2.052, -8.204, 9.319], [-2.052, -4.103, 9.319], [-2.052, -0.001, 9.319], [-6.154, -0.001, 9.319], [-8.203, -10.254, 10.651], [-8.203, -6.152, 10.651], [-8.203, -2.051, 10.651], [-4.102, -10.254, 10.651], [-4.102, -6.152, 10.651], [-4.102, -2.051, 10.651], [-8.203, -14.355, 10.651], [-4.102, -14.355, 10.651], [-6.152, -12.304, 12.466], [-6.152, -8.202, 12.466], [-6.152, -4.101, 12.466], [-10.253, -12.304, 12.466], [-2.05, -8.202, 12.466], [-2.05, -4.101, 12.466], [-2.05, 0.001, 12.466], [-6.152, 0.001, 12.466], [-8.201, -10.252, 13.803], [-8.203, -6.151, 13.797], [-8.202, -2.049, 13.801], [-4.1, -10.252, 13.798], [-4.101, -6.151, 13.794], [-4.1, -2.048, 13.8], [-8.202, -14.354, 13.797], [-4.101, -14.354, 13.795], [-8.202, -12.306, 15.01], [-8.202, -8.198, 15.011], [-8.202, -4.102, 15.011], [-4.101, -12.305, 15.008], [-4.1, -8.198, 15.007], [-4.1, -4.103, 15.007], [-4.1, 0.004, 15.01], [0.001, 0.006, 15.008], [-6.148, -10.252, 15.009], [-6.152, -6.15, 15.009], [-6.15, -2.049, 15.009], [-10.253, -10.252, 15.009], [-2.052, -6.15, 15.01], [-2.049, -2.049, 15.01], [-6.152, -14.353, 15.011], [-10.254, -14.354, 15.009], [-6.149, -12.306, 16.221], [-6.148, -8.198, 16.221], [-6.15, -4.103, 16.219], [-10.255, -12.306, 16.219], [-2.052, -8.198, 16.222], [-2.052, -4.103, 16.221], [-2.049, 0.005, 16.223], [-6.151, 0.005, 16.221], [-8.19, -10.253, 17.564], [-8.212, -6.145, 17.607], [-8.192, -2.03, 17.573], [-4.091, -10.247, 17.584], [-4.112, -6.157, 17.611], [-4.089, -2.064, 17.578], [-8.215, -14.365, 17.608], [-4.108, -14.343, 17.61], [-11.365, -4.241, 20.938], [-8.072, -2.795, 20.977], [-12.963, -1.268, 20.966], [-13.342, -8.73, 20.942], [-9.987, -7.283, 20.93], [-14.728, -5.724, 20.944], [-15.075, -13.165, 20.941], [-11.772, -11.733, 20.95], [-16.678, -10.238, 20.989], [-13.716, -16.213, 20.932], [-18.522, -14.717, 20.942], [-13.823, -3.509, 23.276], [-10.509, -2.024, 23.261], [-7.178, -0.541, 23.258], [-15.733, -7.981, 23.238], [-12.347, -6.492, 23.217], [-8.999, -5.027, 23.24], [-17.564, -12.477, 23.265], [-14.206, -10.961, 23.27], [-10.909, -9.495, 23.259], [-16.083, -15.431, 23.221], [-12.724, -13.965, 23.227], [-11.428, -4.262, 25.933], [-8.072, -2.771, 25.933], [-12.919, -1.279, 25.933], [-13.292, -8.737, 25.933], [-9.936, -7.245, 25.933], [-14.784, -5.754, 25.933], [-15.156, -13.211, 25.933], [-11.801, -11.72, 25.933], [-16.648, -10.228, 25.933], [-13.665, -16.194, 25.933], [-18.512, -14.703, 25.933], [-13.851, -3.517, 28.41], [-10.496, -2.025, 28.41], [-7.14, -0.534, 28.41], [-15.716, -7.991, 28.41], [-12.36, -6.5, 28.41], [-9.004, -5.008, 28.41], [-17.58, -12.465, 28.41], [-14.224, -10.974, 28.41], [-10.868, -9.482, 28.41], [-16.089, -15.448, 28.41], [-12.733, -13.957, 28.41]]}, "run_times": ["search of a film's placings with PET-MAD (140 atoms): 84 s on 16 vCPUs (AMD EPYC).", "r²SCAN+rVV10 relaxation of a slab, 5 runs (44 to 140 atoms): 35 to 354 s each on 16 vCPUs (AMD EPYC, Intel Xeon).", "r²SCAN+rVV10 relaxation of a joined cell (140 atoms): 633 s on 16 vCPUs (AMD EPYC).", "r²SCAN+rVV10 relaxation of a bare slab, 2 runs (96 atoms): 324 to 354 s each on 16 vCPUs (Intel Xeon).", "r²SCAN+rVV10 relaxation of a bare film in the DFT code, 2 runs (44 atoms): 76 to 166 s each on 16 vCPUs (AMD EPYC, Intel Xeon).", "r²SCAN+rVV10 single point of a crystal (6 atoms): 5 s on 16 vCPUs (AMD EPYC).", "HSE06 single point of a crystal (6 atoms): 10 s on 16 vCPUs (Intel Xeon).", "r²SCAN+rVV10 single point of a joined cell (140 atoms): 141 s on 16 vCPUs (AMD EPYC)."]}